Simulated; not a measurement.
{"material": "Si₀.₅₃₁₂₅Ge₀.₄₆₈₇₅/Si on Si₀.₇₅Ge₀.₂₅(001)", "family": "junctions of silicon, germanium and tin", "design": {"substrate": "Si0.75Ge0.25", "face": "001", "first": "Si0.53125Ge0.46875", "second": "Si"}, "junction": "Si₀.₅₃₁₂₅Ge₀.₄₆₈₇₅/Si on Si₀.₇₅Ge₀.₂₅(001)", "substrate": "Si0.75Ge0.25", "face": "001", "method": "VASP. Each layer is strained to the substrate's lattice and relaxed in r²SCAN+rVV10. Its band edges are HSE06's, plus the shift that spin–orbit coupling gives the valence edge in r²SCAN. A superlattice of the two, relaxed in r²SCAN, lines them up. An alloy's conduction edge is the centre of its lowest unfolded valley. Its valence edge comes from the centre of its cell's three top levels, split again by the standard three-band formula, with its parents' calculated splitting under this strain and the cell's own strength of spin–orbit coupling.", "check_against_measurements": {"summary": "Against 19 measured junctions on (001), the barrier for holes missed by 0.10 eV on average, which passed narrowly. Most were measured by only one laboratory each, 17 have pure silicon as one side, and only three differ in tin, by up to 10%. The four barriers for electrons all join silicon to alloys with at most 35% germanium, so those in germanium-rich or tin alloys are unchecked, as are junctions of germanium with its tin alloys, the (110) face and the gaps.", "properties": {"barrier for holes": {"bar": "met", "least_change_taken_as_resolved": "0.2 eV"}, "barrier for electrons": {"bar": "missed, with only four measured junctions against the six needed, though those were 0.05 eV off on average", "least_change_taken_as_resolved": "0.2 eV"}}}, "limits": "The atoms are at rest and the interfaces abrupt. Each layer is taken as coherent and uniform, whether or not it could be grown so. This method's gaps are mostly too small, by up to about 0.3 eV in cubic III–V compounds, 0.5 in cubic II–VI ones and 0.9 in ZnO, so it can close a narrow gap that is really open. Against the centre of the top levels in cells of 256 atoms, in r²SCAN without spin–orbit coupling, an alloy's valence edge was mostly within 0.04 eV, but up to 0.12 too low in alloys of very unlike anions, whose highest, partly localised level lay up to 0.18 above it. The small cell also mixes the valleys, so the conduction edge can lie 0.3 eV above the cell's lowest level, and is then uncertain by about 0.1.", "definition": "A barrier is the step in energy that a carrier meets in passing from the first layer into the second, as the mean of the superlattice's two interfaces. For electrons it is the second layer's conduction edge less the first's, and for holes the first layer's valence edge less the second's.", "barriers_eV": {"HSE06": {"electrons": -0.324, "holes": 0.311}, "HSE06 with spin–orbit coupling": {"electrons": -0.324, "holes": 0.365}}, "alignment_as_calculated": "of type II, with electrons in the second layer and holes in the first, whose edges lie 0.60 eV apart", "first_layer": {"material": "Si0.53125Ge0.46875", "cell": "one special quasirandom structure of 32 atoms", "unstrained_a_by_Vegards_law_A": 5.534, "mean_strain_in_plane_percent": -0.87, "strain_along_growth_axis_percent": 0.4, "mean_tensile_stress_in_plane_GPa": -1.2, "mean_bond_lengths_A": {"Ge–Ge": 2.428, "Si–Ge": 2.388, "Si–Si": 2.35}, "band_gap_eV": {"HSE06": 0.977, "HSE06 with spin–orbit coupling": 0.92}, "HSE06_valleys_above_conduction_edge_eV": {"Δ": [0.0, 0.0, 0.09], "X": [0.13, 0.14, 0.2], "L": [0.54, 0.56, 0.56, 0.55], "Γ": [1.71]}, "splitting_of_top_two_valence_bands_from_its_parents_under_this_strain_eV": 0.061, "small_cells_own_highest_level_above_the_valence_edge_eV": 0.004, "structure_before_relaxing": {"cell_A": [[7.758, 0.0, 0.0], [0.0, 7.758, 0.0], [0.0, 0.0, 11.159]], "symbols": ["Ge", "Si", "Si", "Ge", "Ge", "Si", "Ge", "Si", "Ge", "Si", "Si", "Si", "Si", "Si", "Ge", "Ge", "Si", "Ge", "Si", "Si", "Si", "Ge", "Ge", "Ge", "Si", "Ge", "Si", "Ge", "Si", "Ge", "Ge", "Si"], "positions_A": [[0.0, 0.0, 0.697], [1.94, 0.0, 2.092], [1.94, 1.94, 3.487], [0.0, 1.94, 4.882], [0.0, 0.0, 6.277], [1.94, 0.0, 7.672], [1.94, 1.94, 9.067], [0.0, 1.94, 10.462], [0.0, 3.879, 0.697], [1.94, 3.879, 2.092], [1.94, 5.819, 3.487], [0.0, 5.819, 4.882], [0.0, 3.879, 6.277], [1.94, 3.879, 7.672], [1.94, 5.819, 9.067], [0.0, 5.819, 10.462], [3.879, 0.0, 0.697], [5.819, 0.0, 2.092], [5.819, 1.94, 3.487], [3.879, 1.94, 4.882], [3.879, 0.0, 6.277], [5.819, 0.0, 7.672], [5.819, 1.94, 9.067], [3.879, 1.94, 10.462], [3.879, 3.879, 0.697], [5.819, 3.879, 2.092], [5.819, 5.819, 3.487], [3.879, 5.819, 4.882], [3.879, 3.879, 6.277], [5.819, 3.879, 7.672], [5.819, 5.819, 9.067], [3.879, 5.819, 10.462]]}, "structure_after_relaxing": {"cell_A": [[7.758, 0.0, 0.0], [0.0, 7.758, 0.0], [0.0, 0.0, 11.112]], "symbols": ["Ge", "Si", "Si", "Ge", "Ge", "Si", "Ge", "Si", "Ge", "Si", "Si", "Si", "Si", "Si", "Ge", "Ge", "Si", "Ge", "Si", "Si", "Si", "Ge", "Ge", "Ge", "Si", "Ge", "Si", "Ge", "Si", "Ge", "Ge", "Si"], "positions_A": [[0.03, 0.03, 0.716], [1.965, -0.001, 2.114], [1.979, 1.943, 3.451], [0.015, 1.966, 4.828], [0.031, -0.029, 6.229], [1.968, 0.001, 7.614], [1.922, 1.944, 8.994], [0.017, 1.94, 10.416], [0.03, 3.849, 0.716], [1.969, 3.879, 2.109], [1.925, 5.814, 3.452], [0.016, 5.793, 4.83], [0.03, 3.907, 6.228], [1.945, 3.88, 7.593], [1.982, 5.816, 8.994], [0.016, 5.819, 10.415], [3.85, -0.029, 0.717], [5.792, -0.001, 2.116], [5.78, 1.943, 3.503], [3.864, 1.941, 4.862], [3.85, 0.028, 6.23], [5.788, 0.001, 7.615], [5.836, 1.945, 9.053], [3.862, 1.943, 10.467], [3.849, 3.907, 0.716], [5.788, 3.879, 2.11], [5.835, 5.814, 3.504], [3.865, 5.818, 4.863], [3.851, 3.852, 6.23], [5.815, 3.88, 7.592], [5.775, 5.815, 9.052], [3.86, 5.815, 10.465]]}}, "second_layer": {"material": "Si", "cell": "four atoms", "unstrained_a_by_Vegards_law_A": 5.432, "mean_strain_in_plane_percent": 0.99, "strain_along_growth_axis_percent": -0.77, "mean_tensile_stress_in_plane_GPa": 1.8, "mean_bond_lengths_A": {"Si–Si": 2.362}, "band_gap_eV": {"HSE06": 0.964, "HSE06 with spin–orbit coupling": 0.961}, "HSE06_valleys_above_conduction_edge_eV": {"Δ": [0.16, 0.16, 0.0], "X": [0.31, 0.31, 0.16], "L": [1.12, 1.12, 1.12, 1.12], "Γ": [2.22]}, "r2SCAN_splitting_of_top_two_valence_bands_eV": 0.117, "structure_before_relaxing": {"cell_A": [[3.879, 0.0, 0.0], [0.0, 3.879, 0.0], [0.0, 0.0, 5.382]], "symbols": ["Si", "Si", "Si", "Si"], "positions_A": [[0.0, 0.0, 0.673], [1.94, 0.0, 2.018], [1.94, 1.94, 3.364], [0.0, 1.94, 4.709]]}, "structure_after_relaxing": {"cell_A": [[3.879, 0.0, 0.0], [0.0, 3.879, 0.0], [0.0, 0.0, 5.39]], "symbols": ["Si", "Si", "Si", "Si"], "positions_A": [[-0.0, 0.0, 0.674], [1.94, -0.0, 2.021], [1.94, 1.94, 3.369], [0.0, 1.94, 4.716]]}}, "superlattice_before_relaxing": {"cell_A": [[7.758, 0.0, 0.0], [0.0, 7.758, 0.0], [0.0, 0.0, 32.839]], "symbols": ["Ge", "Si", "Si", "Ge", "Ge", "Si", "Ge", "Si", "Ge", "Si", "Si", "Si", "Si", "Si", "Ge", "Ge", "Si", "Ge", "Si", "Si", "Si", "Ge", "Ge", "Ge", "Si", "Ge", "Si", "Ge", "Si", "Ge", "Ge", "Si", "Ge", "Si", "Si", "Ge", "Ge", "Si", "Si", "Si", "Si", "Ge", "Si", "Si", "Si", "Ge", "Si", "Ge", "Si", "Si", "Si", "Si", "Si", "Si", "Si", "Si", "Si", "Si", "Si", "Si", "Si", "Si", "Si", "Si", "Si", "Si", "Si", "Si", "Si", "Si", "Si", "Si", "Si", "Si", "Si", "Si", "Si", "Si", "Si", "Si", "Si", "Si", "Si", "Si", "Si", "Si", "Si", "Si", "Si", "Si", "Si", "Si", "Si", "Si", "Si", "Si"], "positions_A": [[0.03, 0.03, 0.716], [1.965, 7.757, 2.114], [1.979, 1.943, 3.451], [0.015, 1.966, 4.828], [0.031, 7.729, 6.229], [1.968, 0.001, 7.614], [1.922, 1.944, 8.994], [0.017, 1.94, 10.416], [0.03, 3.849, 0.716], [1.969, 3.879, 2.109], [1.925, 5.814, 3.452], [0.016, 5.793, 4.83], [0.03, 3.907, 6.228], [1.945, 3.88, 7.593], [1.982, 5.816, 8.994], [0.016, 5.819, 10.415], [3.85, 7.73, 0.717], [5.792, 7.757, 2.116], [5.78, 1.943, 3.503], [3.864, 1.941, 4.862], [3.85, 0.028, 6.23], [5.788, 0.001, 7.615], [5.836, 1.945, 9.053], [3.862, 1.943, 10.467], [3.849, 3.907, 0.716], [5.788, 3.879, 2.11], [5.835, 5.814, 3.504], [3.865, 5.818, 4.863], [3.851, 3.852, 6.23], [5.815, 3.88, 7.592], [5.775, 5.815, 9.052], [3.86, 5.815, 10.465], [0.03, 0.03, 11.828], [1.965, 7.757, 13.226], [1.979, 1.943, 14.563], [0.015, 1.966, 15.94], [0.03, 3.849, 11.828], [1.969, 3.879, 13.221], [1.925, 5.814, 14.564], [0.016, 5.793, 15.942], [3.85, 7.73, 11.829], [5.792, 7.757, 13.228], [5.78, 1.943, 14.616], [3.864, 1.941, 15.974], [3.849, 3.907, 11.828], [5.788, 3.879, 13.222], [5.835, 5.814, 14.616], [3.865, 5.818, 15.975], [0.0, 0.0, 17.342], [1.94, 0.0, 18.69], [1.94, 1.94, 20.037], [0.0, 1.94, 21.385], [0.0, 0.0, 22.732], [1.94, 0.0, 24.08], [1.94, 1.94, 25.427], [0.0, 1.94, 26.775], [0.0, 0.0, 28.122], [1.94, 0.0, 29.47], [1.94, 1.94, 30.817], [0.0, 1.94, 32.165], [0.0, 3.879, 17.342], [1.94, 3.879, 18.69], [1.94, 5.819, 20.037], [0.0, 5.819, 21.385], [0.0, 3.879, 22.732], [1.94, 3.879, 24.08], [1.94, 5.819, 25.427], [0.0, 5.819, 26.775], [0.0, 3.879, 28.122], [1.94, 3.879, 29.47], [1.94, 5.819, 30.817], [0.0, 5.819, 32.165], [3.879, 0.0, 17.342], [5.819, 0.0, 18.69], [5.819, 1.94, 20.037], [3.879, 1.94, 21.385], [3.879, 0.0, 22.732], [5.819, 0.0, 24.08], [5.819, 1.94, 25.427], [3.879, 1.94, 26.775], [3.879, 0.0, 28.122], [5.819, 0.0, 29.47], [5.819, 1.94, 30.817], [3.879, 1.94, 32.165], [3.879, 3.879, 17.342], [5.819, 3.879, 18.69], [5.819, 5.819, 20.037], [3.879, 5.819, 21.385], [3.879, 3.879, 22.732], [5.819, 3.879, 24.08], [5.819, 5.819, 25.427], [3.879, 5.819, 26.775], [3.879, 3.879, 28.122], [5.819, 3.879, 29.47], [5.819, 5.819, 30.817], [3.879, 5.819, 32.165]]}, "superlattice_after_relaxing": {"cell_A": [[7.758, 0.0, 0.0], [0.0, 7.758, 0.0], [0.0, 0.0, 32.839]], "symbols": ["Ge", "Si", "Si", "Ge", "Ge", "Si", "Ge", "Si", "Ge", "Si", "Si", "Si", "Si", "Si", "Ge", "Ge", "Si", "Ge", "Si", "Si", "Si", "Ge", "Ge", "Ge", "Si", "Ge", "Si", "Ge", "Si", "Ge", "Ge", "Si", "Ge", "Si", "Si", "Ge", "Ge", "Si", "Si", "Si", "Si", "Ge", "Si", "Si", "Si", "Ge", "Si", "Ge", "Si", "Si", "Si", "Si", "Si", "Si", "Si", "Si", "Si", "Si", "Si", "Si", "Si", "Si", "Si", "Si", "Si", "Si", "Si", "Si", "Si", "Si", "Si", "Si", "Si", "Si", "Si", "Si", "Si", "Si", "Si", "Si", "Si", "Si", "Si", "Si", "Si", "Si", "Si", "Si", "Si", "Si", "Si", "Si", "Si", "Si", "Si", "Si"], "positions_A": [[0.024, 0.007, 0.702], [1.966, 7.757, 2.096], [1.978, 1.943, 3.436], [0.016, 1.966, 4.819], [0.031, 7.727, 6.22], [1.969, 0.001, 7.609], [1.923, 1.944, 8.991], [0.019, 1.94, 10.418], [0.024, 3.872, 0.7], [1.972, 3.879, 2.087], [1.928, 5.813, 3.437], [0.017, 5.792, 4.817], [0.031, 3.907, 6.22], [1.945, 3.879, 7.587], [1.983, 5.815, 8.99], [0.017, 5.819, 10.416], [3.857, 7.751, 0.703], [5.791, 7.757, 2.112], [5.782, 1.943, 3.496], [3.863, 1.941, 4.85], [3.849, 0.029, 6.221], [5.788, 0.001, 7.61], [5.837, 1.945, 9.052], [3.861, 1.945, 10.47], [3.856, 3.886, 0.692], [5.785, 3.879, 2.102], [5.833, 5.813, 3.497], [3.864, 5.818, 4.856], [3.85, 3.85, 6.222], [5.815, 3.879, 7.587], [5.774, 5.814, 9.051], [3.859, 5.814, 10.469], [0.033, 0.03, 11.832], [1.966, 7.757, 13.237], [1.98, 1.939, 14.582], [0.008, 1.941, 15.954], [0.033, 3.85, 11.834], [1.967, 3.88, 13.239], [1.919, 5.819, 14.583], [0.009, 5.818, 15.966], [3.848, 7.73, 11.834], [5.793, 7.757, 13.229], [5.781, 1.939, 14.618], [3.873, 1.939, 15.984], [3.847, 3.907, 11.84], [5.791, 3.88, 13.229], [5.843, 5.818, 14.618], [3.874, 5.819, 15.975], [0.006, -0.019, 17.336], [1.936, 0.001, 18.692], [1.935, 1.939, 20.039], [-0.001, 1.94, 21.387], [-0.001, -0.001, 22.733], [1.939, 0.0, 24.081], [1.938, 1.94, 25.43], [-0.002, 1.94, 26.78], [-0.003, -0.0, 28.13], [1.942, -0.0, 29.47], [1.95, 1.938, 30.817], [0.006, 1.939, 32.144], [0.006, 3.9, 17.336], [1.937, 3.879, 18.693], [1.94, 5.82, 20.038], [-0.001, 5.819, 21.383], [-0.001, 3.88, 22.733], [1.939, 3.879, 24.081], [1.938, 5.819, 25.43], [-0.002, 5.819, 26.78], [-0.003, 3.879, 28.131], [1.943, 3.879, 29.472], [1.944, 5.819, 30.817], [0.006, 5.819, 32.155], [3.874, 0.021, 17.35], [5.823, 0.001, 18.681], [5.823, 1.939, 20.032], [3.88, 1.94, 21.381], [3.88, 0.001, 22.732], [5.818, 0.0, 24.081], [5.819, 1.94, 25.429], [3.88, 1.94, 26.776], [3.88, -0.0, 28.123], [5.814, -0.0, 29.48], [5.806, 1.939, 30.833], [3.87, 1.937, 32.193], [3.874, 3.858, 17.349], [5.822, 3.879, 18.682], [5.818, 5.82, 20.032], [3.88, 5.818, 21.384], [3.88, 3.879, 22.732], [5.819, 3.879, 24.081], [5.819, 5.819, 25.429], [3.88, 5.819, 26.776], [3.88, 3.879, 28.124], [5.814, 3.879, 29.481], [5.813, 5.819, 30.834], [3.871, 5.821, 32.184]]}, "run_times": ["r²SCAN+rVV10 relaxation of a strained layer in VASP, 2 runs (4 to 32 atoms): 111 to 685 s each on 16 vCPUs (AMD EPYC).", "r²SCAN and HSE06 levels of a strained layer in VASP, 2 runs (4 to 32 atoms): 34 to 1,266 s each on 16 vCPUs (AMD EPYC, Intel Xeon).", "r²SCAN levels of a strained layer, without and with spin–orbit coupling, in VASP, 2 runs (4 to 32 atoms): 35 to 557 s each on 16 vCPUs (AMD EPYC, Intel Xeon).", "r²SCAN relaxation of the superlattice in VASP (96 atoms): 319 s on 60 vCPUs (AMD EPYC)."]}